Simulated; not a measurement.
{"formula": "Ra2CePdO6", "space_group": "Fm-3m", "property": "relaxed structure and formation energy", "method": {"name": "r²SCAN", "program": "dft", "known_error": "On oxides and halides in our tests, it missed measured formation enthalpies by 0.07 eV per atom and volumes by 1% on average."}, "notes": ["A learned potential took the relaxation's first steps, and DFT finished it. No distortion of lower symmetry was looked for, except any that an order of spins or orbitals brings, so the crystal may be unstable against one.", "The values with spin–orbit coupling rest on a further run, with no atom moved. All the others leave it out.", "The hull is built from a list of measured and predicted phases of these elements, in the same method. Most of those were relaxed by a learned potential and then loosely by DFT, which in a few left the potential's cell as it was.", "In our tests the cohesive energies of 22 transition metals missed by 0.4 eV per atom on average, and a compound carries its elements' errors in proportion.", "The formation energy is relative to bcc Ra, fcc Ce, fcc Pd (ferromagnetic in r²SCAN, unlike the real metal; the moments lower that metal by about 10 meV per Pd atom) and O₂ molecules.", "Our list of phases has no other structure of this formula, so none was compared.", "Nearly all the compounds of Ra from which the hull is built are copies of like elements' compounds, so a missing competing phase is likelier than usual.", "Radium has no stable isotope, so this crystal is radioactive.", "In our tests on compounds of Rh, Ir, Pd, Pt or Au with oxygen or a halogen, the gap in r²SCAN was typically 30 to 50% narrower than HSE06's, which may itself be too wide."], "values": {"formation_energy_eV_per_atom": -2.511, "energy_above_hull_meV_per_atom": 0, "cohesive_energy_eV_per_atom": 5.32, "band_gap_eV": 1.89, "gap_is_direct": true, "least_direct_gap_eV": 1.89, "density_g_per_cm3": 8.61, "volume_Å3_per_atom": 15.32, "magnetic_order": "none", "formation_energy_with_spin_orbit_eV_per_atom": -2.514, "band_gap_with_spin_orbit_eV": 1.82, "least_direct_gap_with_spin_orbit_eV": 1.82, "dimensions_of_bonding": 3, "is_polar": false, "nearest_neighbours_Å": {"Pd–O": 2.03, "Ce–O": 2.22, "Ra–O": 3.0}, "neighbours": {"Ra": "12 O at 3.00 Å [RaO₁₂ cuboctahedron]", "Ce": "6 O at 2.22 Å [CeO₆ octahedron]", "Pd": "6 O at 2.03 Å [PdO₆ octahedron]", "O": "1 Pd at 2.03 Å, 1 Ce at 2.22 Å and 4 Ra at 3.00 Å"}, "shortest_distances_of_other_pairs_Å": {"Ra–Ce": 3.68, "Ra–Pd": 3.68}, "lowest_mixture_of_other_formulas": [{"formula": "RaCeO3", "space_group": "Imma", "share_of_atoms": 0.5, "formation_energy_eV_per_atom": -3.37, "structure_is_by_analogy": true}, {"formula": "RaPdO3", "space_group": "P6_3mc", "share_of_atoms": 0.5, "formation_energy_eV_per_atom": -1.603, "structure_is_by_analogy": true}], "energy_above_that_mixture_meV_per_atom": -25}, "structure": {"cell": {"a": 8.493}, "sites": [["Ra", "8c", 0.25, 0.25, 0.25], ["Ce", "4a", 0, 0, 0], ["Pd", "4b", 0.5, 0.5, 0.5], ["O", "24e", 0.2613, 0, 0]], "relaxed_in": "r²SCAN", "before_relaxation": {"source": "a guess, made by putting other elements into another crystal's structure, with its cell estimated from like compounds, by learned potentials and a fit to DFT's volumes", "space_group": "Fm-3m", "cell": {"a": 8.495}, "sites": [["Ra", "8c", 0.25, 0.25, 0.25], ["Ce", "4a", 0, 0, 0], ["Pd", "4b", 0.5, 0.5, 0.5], ["O", "24e", 0.2616, 0, 0]]}}, "notes_on_the_results": {"notes": ["Through its 12 O, Ra shares faces with 6 Ra, 4 Ce and 4 Pd, and corners with 12 Ra. Through its 6 O, Ce shares faces with 8 Ra, and corners with 6 Pd. Through its 6 O, Pd shares faces with 8 Ra, and corners with 6 Ce.", "The relaxed crystal is itself among the listed phases, one built by analogy with a form of Ba₂CePdO₆.", "No moments survive from a start with parallel spins.", "The band gap is direct, at X."]}, "run_times": {"relaxation_and_ground_state": ["The learned potential PET-MAD, first guess at the structure, which DFT may not use (10 atoms): 11 s on 4 vCPUs (AMD EPYC).", "r²SCAN single point, 3 runs (10 atoms): from 5 s (4×4×4 k-mesh) to 34 s (4×4×4 k-mesh, spin-polarised) on 4 vCPUs (Intel Xeon), summing to 45 s.", "r²SCAN relaxation (10 atoms, 4×4×4 k-mesh, 6 steps): 18 s on 4 vCPUs (Intel Xeon).", "r²SCAN single point with band energies, 2 runs (10 atoms, 4×4×4 k-mesh): 5 s (bands at 13 k-points) and 16 s (bands at 32 k-points) on 4 vCPUs (Intel Xeon).", "r²SCAN+SOC single point with band energies (10 atoms, 4×4×4 k-mesh, bands at 7 k-points): 33 s on 4 vCPUs (Intel Xeon).", "Together these used 8.5 vCPU-minutes."]}}